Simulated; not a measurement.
{"formula": "Mg2OSe", "space_group": "Pmmn", "property": "point defect", "of": {"defect": "Se on O's site"}, "method": {"name": "r²SCAN supercell at one k-point, searched from several starting structures in PBEsol, corrected for its size, and set against HSE06's band edges", "program": "VASP 6.6.1, with our DFT code for the band edges and the permittivity, and pydefect 0.10.1 for the correction", "known_error": "This sort of defect wasn't checked systematically, but donors' levels deeper than 0.1 eV were 0.4 eV from measured ones on average, and anion vacancies' 0.6 eV, and localised holes were up to 0.8 eV too deep; formation energies were 0.5 eV off for Schottky and Frenkel pairs, nearly all in halides, and a like calculation of neutral oxygen vacancies was 0.8 eV off."}, "notes": ["Charges from +2 to −2 were calculated, in a supercell of 64 atoms whose images lie 10.9 Å apart. There, at one mean-value k-point, away from Γ, VASP relaxed 15 defect structures with PBEsol, and then, with r²SCAN, the best at each charge that the defect held. A relaxation stops, often at its first step in the second functional, once it is predicted to gain under 4 meV more in the first or 8 meV in the second, and that gain is counted. One that runs out of steps may have up to 50 meV left. The size correction (after Kumagai and Oba) uses a static permittivity of 12.6 to 15.2 by axis.", "Aligned by the mean electrostatic potential, HSE06's valence-band top lies 0.36 eV below r²SCAN's, and its conduction-band bottom 0.12 eV below r²SCAN's, whose gap is 3.33 eV with the supercell's settings. Unless it is said below, a deep level stays put while those edges move, so its depth changes by that edge's shift.", "An electron that might trap itself beside it wasn't sought. Only the nearest neighbours are listed, so longer bonds may be left out. HSE06 often makes so wide a gap too narrow, by a few tenths of an eV or, in the widest, by over 2 eV, so levels may lie further from one edge or both than is given, and one just inside the true gap may be missed. The edges' error also passes into the formation energies of charged states, and of those with a shallow or localised carrier.", "The remaining notes are on the crystal's structure and ground state.", "The gap in r²SCAN is typically 20 to 30% too narrow, by our tests."], "caution": "Some of these results are doubtful; see the notes after them.", "values": {"host_band_gap_eV": 3.57, "stable_charges": [1, 0], "transition_levels": [{"charges": "+1/0", "above_valence_band_eV": 0.51, "below_conduction_band_eV": 3.06, "kind": "hole localised at the defect"}], "formation_energy_with_fermi_level_at_valence_band_top_eV": {"+1": 1.64, "0": 2.15}, "formation_energy_with_fermi_level_in_mid_gap_eV": 2.15, "growth_for_these_energies": {"favours_the_defect": "most", "chemical_potentials_from_elements_at_0_K_eV": {"Se": 0.0, "O": -3.0}, "in_equilibrium_with": ["the phases into which the crystal would decompose, in its place", "solid MgO from the Materials Project", "solid MgSe from the Materials Project"]}, "unpaired_electrons": {"+1": 1, "0": 0}, "capture_of_a_carrier": {"charge_before": 1, "captures": "electron", "zero_phonon_line_eV": 3.06, "relaxation_energy_eV": 0.84, "mean_phonon_energy_meV": 33, "huang_rhys_factor": 25.9, "classical_barrier_to_nonradiative_capture_eV": 1.46, "emission_peak_if_radiative_eV": 2.22, "emission_width_at_300_K_eV": 0.52}}, "structure": {"origin_choice": 2, "cell": {"a": 3.684, "b": 4.047, "c": 8.092}, "sites": [["Mg", "2a", 0.25, 0.25, 0.1697], ["Mg", "2b", 0.25, 0.75, 0.4538], ["O", "2a", 0.25, 0.25, 0.4237], ["Se", "2a", 0.25, 0.25, 0.8339]], "relaxed_in": "r²SCAN", "starting_structure": "a calculated one from the Alexandria database"}, "ground_state": {"method": "r²SCAN", "program": "our DFT code", "energy_above_hull_meV_per_atom": 71, "magnetic_order": "none"}, "notes_on_the_results": {"notes": ["At the level (+1/0) the hole is localised on a pair of Se that were 3.47 Å apart. Its energy is taken from the orbital that it empties, in the distorted cell with that orbital filled, since r²SCAN would spread it out, and moves with the valence-band top from r²SCAN to HSE06.", "At a charge of 0, it has 5 Mg at 2.38 to 2.50 Å, where O had 5 Mg at 2.04 to 2.09 Å. At a charge of +1 the defect has the localised hole. It is shared by two Se, which close from 3.47 to 3.04 Å and hold 45% and 27% of its orbital.", "These energies put the crystal 71 meV per atom above its competing phases of other formulas, so it is taken as level with them, which narrows the chemical potentials' range or fixes them.", "At a charge of +1 the defect can capture an electron from the conduction-band bottom, which frees 3.06 eV. The atoms then move, by 5.3 amu^½ Å in mass-weighted distance, and give 0.84 eV to phonons, so the emission peaks at 2.22 eV. Of that relaxation, 0.27 eV is the correction for the cell's size, mostly for the ions' polarisation beyond it. The motion and its forces are only those within the cell. By the forces that set off that motion, the phonons' mean energy is 33 meV, and so the Huang–Rhys factor is 26. That makes the band 0.39 eV wide at half its height in the cold, and 0.52 eV at 300 K. The two states' parabolas cross 1.5 eV up, which is the classical barrier to capture without light. Any error in HSE06's gap passes into these energies. Stiff modes rule the phonons' mean energy, so the Huang–Rhys factor is a lower bound. In our tests in GaN, this method's emission peaks were 0.15 to 0.9 eV too low.", "O₂ is taken as no richer than at 1000 K and 1 bar, and all else is at 0 K. No growth is in equilibrium with so unstable a crystal. Its own atoms' chemical potentials are on average 0.07 eV higher than those that are used, and one element's may be many times that, which would shift the formation energies, but not the levels."]}, "run_times": {"this_property": ["Our DFT code, r²SCAN single point (8 atoms, 72 k-points): 5 s on 4 vCPUs (Intel Xeon 6975P-C).", "Our DFT code, HSE06 single point with band energies (8 atoms, 75 k-points, bands at 3 k-points): 28 s on 16 vCPUs (Intel Xeon).", "Our DFT code, r²SCAN single point with band energies (8 atoms, 160 k-points, bands at 4 k-points): 5 s on 4 vCPUs (AMD EPYC 9R45).", "Our DFT code, r²SCAN DFPT Γ-point phonons, permittivity and Born charges with their ground state (8 atoms, 72 k-points, 500-point k-mesh for the density and further k-points of its own for the field's response): 26 s on 16 vCPUs (AMD EPYC).", "pydefect, finite-size charge corrections, 20 runs: 2 to 6 s each on 4 vCPUs, summing to 53 s.", "Its runs, timed or not, include those on the perfect crystal, and any on an element, but not those behind its hull of competing phases."]}}